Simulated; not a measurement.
{"formula": "Zr6FeZn", "space_group": "C2/m", "property": "relaxed structure and formation energy", "method": {"name": "r²SCAN", "program": "dft", "known_error": "On magnetic metals in our tests, it missed measured formation enthalpies by 0.08 eV per atom and volumes by 2% on average. Its competing phases and elements may have used any of our builds. Put on one zero, their energies agreed within 0.13 meV per atom in nine of ten, but about one magnetic run in fifty ended in another state."}, "notes": ["A learned potential took the relaxation's first steps, and DFT finished it. No distortion of lower symmetry was looked for, except any that an order of spins or orbitals brings, so the crystal may be unstable against one.", "The hull is built from a list of measured and predicted phases of these elements, in the same method. Most of those were relaxed by a learned potential and then loosely by DFT, which in a few left the potential's cell as it was.", "In our tests the cohesive energies of 22 transition metals missed by 0.4 eV per atom on average, and a compound carries its elements' errors in proportion.", "The states at the Fermi level are averaged over about 0.1 eV.", "A label such as Zr1 counts that element's sites, in the structure's order.", "The formation energy is relative to ω-Zr (lower in r²SCAN than its usual form), ferromagnetic bcc Fe and hcp Zn.", "Our list of phases has no other structure of this formula, so none was compared.", "r²SCAN puts the magnetic metals Cr, Fe and Co too low in energy beside many of their compounds, so one that has been made can seem unstable, most of all where that element is among its competing phases. In our tests, the formation energies of CoSb, Co₂P, Zr₂Co, HfCo₂, FeGe, FeSi and Cr₃Si lay about 0.1 to 0.2 eV per atom above measured ones, but those of Pt's alloys with Cr or Fe (CrPt₃, FePt, FePt₃ and Fe₃Pt) lay about as far below.", "r²SCAN can give a metal moments that are too large, or that the real one lacks, and can choose the wrong order."], "structure": {"cell": {"a": 5.982, "b": 9.398, "c": 5.907, "beta": 101.23}, "sites": [["Zr", "4i", 0.2597, 0, 0.3806], ["Zr", "8j", 0.1543, 0.1998, 0.756], ["Fe", "2a", 0, 0, 0], ["Zn", "2b", 0, 0.5, 0]], "relaxed_in": "r²SCAN", "before_relaxation": {"source": "a calculated one from the Alexandria database", "space_group": "C2/m", "cell": {"a": 6.03, "b": 9.387, "c": 5.907, "beta": 100.78}, "sites": [["Zr", "4i", 0.2595, 0, 0.3827], ["Zr", "8j", 0.1492, 0.2001, 0.7573], ["Fe", "2a", 0, 0, 0], ["Zn", "2b", 0, 0.5, 0]]}}, "values": {"formation_energy_eV_per_atom": -0.005, "energy_above_hull_meV_per_atom": 113, "cohesive_energy_eV_per_atom": 5.04, "band_gap_eV": 0.0, "states_at_fermi_level_per_eV_per_atom": 0.78, "unenhanced_sommerfeld_coefficient_mJ_per_K2_per_mol_of_atoms": 1.85, "density_g_per_cm3": 6.82, "volume_Å3_per_atom": 20.36, "magnetic_order": "antiferromagnetic", "kind_of_order_is_decided_in_this_method": true, "net_moment_μB_per_formula_unit": 0.0, "dimensions_of_bonding": 3, "is_polar": false, "nearest_neighbours_Å": {"Zr–Fe": 2.47, "Zr–Zn": 2.89}, "neighbours": {"Zr1": "1 Fe at 2.47 Å, 1 Zn at 2.89 Å and 8 Zr (7 at 2.95 to 3.09 and 1 at 3.65 Å)", "Zr2": "1 Fe at 2.64 Å, 2 Zn at 2.95 and 3.38 Å and 10 Zr at 3.01 to 3.76 Å [1 more Fe at 3.63 Å]", "Fe": "6 Zr (2 at 2.47 and 4 at 2.64 Å) and 2 Zn at 2.99 Å", "Zn": "10 Zr (2 at 2.89, 4 at 2.95 and 4 at 3.38 Å) and 2 Fe at 2.99 Å"}, "lowest_mixture_of_other_formulas": [{"formula": "Zr", "share_of_atoms": 0.562}, {"formula": "ZrZn", "space_group": "Pm-3m", "share_of_atoms": 0.25, "formation_energy_eV_per_atom": -0.322, "structure_is_from": "the Materials Project"}, {"formula": "ZrFe2", "space_group": "Fd-3m", "share_of_atoms": 0.188, "formation_energy_eV_per_atom": -0.199, "structure_is_from": "the Materials Project"}], "energy_above_that_mixture_meV_per_atom": 113}, "run_times": {"relaxation_and_ground_state": ["The learned potential PET-OMat, first guess at the structure, which DFT may not use (8 atoms): 6 s on 4 vCPUs (AMD EPYC).", "r²SCAN single point, 2 runs (8 atoms): 18 s (60 k-points, spin-polarised) and 22 s (288 k-points, light settings) on 4 vCPUs (Intel Xeon).", "r²SCAN single point, 21 runs (spin-polarised): from 5 s (8 atoms, 240 k-points, light settings) to 1.8 min (16 atoms, 324 k-points) on 16 vCPUs, summing to 11 min.", "r²SCAN relaxation, 4 runs (spin-polarised): from 36 s (8 atoms, 216 k-points, 7 steps) to 2.8 min (16 atoms, 336 k-points, 5 steps) on 16 vCPUs (Intel Xeon), summing to 5.3 min.", "r²SCAN single point with band energies (16 atoms, 336 k-points, bands at 379 k-points, spin-polarised): 2.3 min on 16 vCPUs (Intel Xeon).", "Together these used 5.0 vCPU-hours."]}}